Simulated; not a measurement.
{"formula": "Y3ScO6", "space_group": "R-3", "property": "spin–orbit splittings at the band edges", "method": {"name": "r²SCAN with spin–orbit coupling", "program": "dft", "known_error": "In our tests on 11 semiconductors with no atom heavier than tellurium, r²SCAN's split-off energies were typically 5% under the measured ones (in Carrier and Wei, arXiv:cond-mat/0403409), while its gaps are usually too narrow, and its spin splittings have had only one test against measurement (Sakano et al., arXiv:1205.3005)."}, "notes": ["The bands, and so the gap, were made self-consistent with spin–orbit coupling, with no atom moved.", "The crystal has an inversion, which with time reversal keeps every level twofold, so no band's spins are split.", "The remaining notes are on the crystal's structure and ground state.", "The gap in r²SCAN is typically 20 to 30% too narrow, by our tests."], "values": {"r²SCAN_gap_without_the_coupling_eV": 5.2, "r²SCAN_gap_with_the_coupling_eV": 5.18, "valence_top_at": "Γ", "conduction_bottom_at": "Γ", "valence_spin_splitting_meV": 0, "valence_spin_splitting_coefficient_α_eV_Å": 0, "conduction_spin_splitting_meV": 0, "conduction_spin_splitting_coefficient_α_eV_Å": 0}, "structure": {"cell": {"a": 9.444, "c": 10.956}, "sites": [["Y", "18f", 0.0412, 0.267, 0.2058], ["Sc", "3a", 0, 0, 0], ["Sc", "3b", 0, 0, 0.5], ["O", "18f", 0.0277, 0.1856, 0.8797], ["O", "18f", 0.0274, 0.2092, 0.4033]], "relaxed_in": "r²SCAN", "starting_structure": "a calculated one from the Materials Cloud three-dimensional crystals database, as copied in the data set Massive Atomic Diversity"}, "ground_state": {"method": "r²SCAN", "program": "dft", "energy_above_hull_meV_per_atom": 0, "magnetic_order": "none"}, "notes_on_the_results": {"notes": ["Without the coupling, neither edge is a threefold level that lies clear of the other bands, so no split-off energy is given."]}, "run_times": {"this_property": ["r²SCAN+SOC single point with band energies (20 atoms, 54 k-points, with a search for the band edges): 2.4 min on 16 vCPUs (AMD EPYC)."]}}